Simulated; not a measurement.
{"formula": "Sr3CaCoO6", "space_group": "R-3c", "property": "lattice thermal conductivity", "of": {"temperature_K": 300}, "method": {"name": "the phonons' Boltzmann equation with three-phonon, four-phonon and isotope scattering but none by spins, and wave-like tunnelling between branches, on forces from r²SCAN+U", "program": "The DFT code, phono3py 4.13 and FourPhonon 1.3, with our own scripts for the force constants", "known_error": "Our test against measurement left out runs that failed such a check."}, "notes": ["Sr and Ca are ordered here on sites with like surroundings, over which a real sample may mix them at random. The conductivity is the ordered model's. Scattering by disorder is left out, so the disordered alloy's may be several times lower, above all where it mixes unlike masses.", "Wavevectors q are in the reciprocal axes of the conventional cell.", "The remaining notes are on the crystal's structure and ground state.", "In our tests on oxides, the gap in r²SCAN with a U missed measured ones by 0.5 eV on average, and was about as often too wide as too narrow.", "r²SCAN+U can choose the wrong magnetic order, or give one to a crystal that really has none."], "caution": "Some of these results are doubtful; see the notes after them.", "structure": {"cell": {"a": 9.596, "c": 11.311}, "sites": [["Sr", "18e", 0.3661, 0, 0.25], ["Ca", "6a", 0, 0, 0.25], ["Co", "6b", 0, 0, 0], ["O", "36f", 0.0219, 0.1734, 0.3991]], "relaxed_in": "r²SCAN+U (U = 2.3 eV on Co)", "starting_structure": "a guess, made by putting other elements into another crystal's structure, and relaxing or resizing it with learned potentials"}, "values": {"conductivity_W_per_m_K": null}, "ground_state": {"method": "r²SCAN+U", "program": "dft", "energy_above_hull_meV_per_atom": 0, "magnetic_order": "ferromagnetic", "kind_of_order_is_decided_in_this_method": false}, "notes_on_the_results": {"notes": ["Those differ slightly, which adds to the error of any difference between the runs, and can by itself fail a check.", "The conductivity isn't settled, since the fitted force constants miss the cubic forces by 26.6%, where the limit is 25%. That is a failure of the fit, which in a magnet or a metal can come of the electrons changing their state as the atoms move.", "The solution itself came to 5.36 W/(m K), as a mean over directions. That and the figures below may be far off, and count as no values. The force constants were fitted to the forces in 64 randomly displaced supercells, with Born charges found by perturbation theory with PBEsol+U, on the crystal as relaxed in that, with a U of 3.32 eV on Co.", "By direction, the solution came to 4.67 W/(m K) in the plane of a and b, and 6.73 along c.", "The forces are those of the ferromagnetic state that was calculated, at 0 K. Its spins or orbitals then have less symmetry than the crystal, so the fit averages the force constants over their domains, and misses the harmonic forces by 0.8%. Heat that the spins carry is left out, and so is their scattering of phonons. That scattering would lower the lattice's part, above all where the spins are disordered. In our test at 300 K, MnF₂, MnO and MnTe, and NiO and Fe₂O₃ with a U, came out at 0.7 to 1.4 times their measured conductivities, but Cr₂O₃ at 3.4 times.", "The heat capacity is 2.51 MJ/(m³ K). In displacements as large as classical thermal motion's, the cubic forces are 14% of the harmonic ones. The strongest bonds set that figure, which says little of a loosely held atom. Over all the modes, most of which carry little heat, the phonons' widths are on average 2.0% of their frequencies. Four-phonon collisions make 4% of the scattering of those that carry the heat.", "Half of the heat is carried by phonons below 73 cm⁻¹, and nine tenths below 235, in a spectrum that reaches 565. Half is carried by free paths of over 28 nm, in modes that hold 0.93% of the heat capacity. Half is carried by phonons that are faster than 3.3 km/s, and half by those that live longer than 6.0 ps. These medians follow whichever modes still carry the heat, so more scattering can raise them.", "By frequency, in steps of 50 cm⁻¹ from zero, the shares of the heat are 31, 36, 13, 6, 7, 1 and 3%, with 4% above 350. By branch, counted from the lowest at each wavevector, the first 6 carry 20, 22, 26, 3, 2 and 1%, and the other 60 together 27%.", "These are the 8 modes with the largest shares of the heat on this mesh of 375 wavevectors, each with its number of equivalent wavevectors, its frequency, speed and lifetime, and their joint share: branch 3 at q = (1/5, 0, 0), ×6, 49 cm⁻¹, 6.0 km/s, 24 ps, 7.8%; branch 3 at q = (0, 0, 1/5), ×2, 41 cm⁻¹, 6.7 km/s, 38 ps, 3.6%; branch 1 at q = (1/5, 0, 0), ×6, 27 cm⁻¹, 3.4 km/s, 36 ps, 3.6%; branch 2 at q = (0, 1/5, 1/5), ×6, 39 cm⁻¹, 3.7 km/s, 28 ps, 2.8%; branch 2 at q = (1/5, 0, 1/5), ×6, 39 cm⁻¹, 3.8 km/s, 28 ps, 2.8%; branch 3 at q = (1/5, 0, 1/5), ×6, 60 cm⁻¹, 5.8 km/s, 11 ps, 2.7%; branch 3 at q = (0, 1/5, 1/5), ×6, 61 cm⁻¹, 5.8 km/s, 11 ps, 2.7%; branch 2 at q = (1/5, 0, 0), ×6, 29 cm⁻¹, 3.5 km/s, 22 ps, 2.4%. The modes nearest Γ also stand for the longer waves that the mesh misses, so their shares, and those of the lowest frequencies, depend on the mesh.", "It would be 4% higher without four-phonon scattering, the same with one isotope of each element, and the same by relaxation times. Tunnelling between modes gives 9% of it, or 0.50 W/(m K), which is left out of the shares of the heat above. Our own correction for the longest sound waves, which phono3py's mesh samples poorly, gives 13% of the conductivity. In grains of 100 nm, whose walls scatter every phonon, it is 3.96 W/(m K), or 74% as much. That includes 0.50 W/(m K) of tunnelling, which was calculated again with the walls' scattering added to the modes' widths. Of the heat in those grains, tunnelling aside, half is carried below 92 cm⁻¹ and nine tenths below 260, and the lowest three branches carry 57%. With tunnelling, the conductivity within such a grain is 3.30 W/(m K) along a, 3.30 along b and 5.26 along c. Tunnelling isn't calculated again for the mean values without four-phonon scattering and with one isotope of each element, but is held at 0.50 W/(m K).", "By the fitted force constants, the lowest optical mode at Γ is 116 cm⁻¹, moving the atoms mostly perpendicular to c, with 99% of its kinetic energy on Sr; and the lowest mode of the waves that double the cell, at q = (1/2, 0, 1/2), is 78 cm⁻¹, moving the atoms mostly perpendicular to c, with 66% of its kinetic energy on Sr, 15% on O and 10% on Ca. A mode can be low because its atoms are heavy, so these shares needn't show which atom is held most loosely.", "A separate calculation of its harmonic spectrum, by frozen waves, found no imaginary mode at its own wavevectors.", "The remaining notes are on the crystal's structure and ground state.", "The magnetic order is undecided, since the lowest states are too close to rank with confidence.", "The gap depends on the order: in r²SCAN+U and on the same k-points, another state, with opposed spins and no net moment, has a gap that is 0.11 eV wider."]}, "run_times": {"this_property": ["Drawing of randomly displaced supercells: 3 s on 4 vCPUs (Intel Xeon).", "r²SCAN+U single point, 64 runs (spin-polarised): from 42 s (66 atoms, 12 k-points) to 10 min (110 atoms, 9 k-points) on 16 vCPUs (AMD EPYC), summing to 4.2 h.", "r²SCAN+U single point, with its SCF unconverged, 3 runs (spin-polarised): from 13 min (88 atoms, 2×2×2 k-mesh) to 27 min (110 atoms, 9 k-points) on 16 vCPUs (AMD EPYC), summing to 62 min.", "r²SCAN+U single point, 3 runs (spin-polarised): from 26 min (88 atoms, 2×2×2 k-mesh) to 77 min (110 atoms, 2×2×2 k-mesh) on 32 vCPUs, summing to 2.9 h.", "r²SCAN+U single point (88 atoms, 4 k-points, spin-polarised): 27 min on 16 vCPUs (AMD EPYC).", "PBEsol+U single point, 4 runs (22 atoms, spin-polarised): from 13 s (16 k-points, light settings) to 25 s (32 k-points) on 4 vCPUs (AMD EPYC), summing to 72 s.", "PBEsol+U search for the lowest filling of the orbitals, 2 runs (22 atoms, 12 k-points, spin-polarised, light settings): 12 s to 2.0 min each on 4 vCPUs (AMD EPYC).", "PBEsol+U relaxation, 2 runs (22 atoms, spin-polarised): 24 s (128 k-points, 2 steps) and 30 s (32 k-points, 7 steps) on 16 vCPUs (AMD EPYC).", "PBEsol+U single point with band energies, 2 runs (22 atoms, 128 k-points, spin-polarised): 22 s (bands at 26 k-points) and 33 s (bands at 89 k-points) on 16 vCPUs (AMD EPYC).", "PBEsol+U DFPT permittivity and Born charges with their ground state (22 atoms, 80 k-points, further k-points of its own for the field's response, spin-polarised): 4.1 min on 16 vCPUs (AMD EPYC).", "phono3py and FourPhonon, phonon Boltzmann transport with three-phonon scattering and randomly sampled four-phonon processes, after a fit of force constants to given forces (22 atoms, 375 three-phonon q-points): 4.9 min on 16 vCPUs (Intel Xeon).", "Together these used 187 vCPU-hours."]}}